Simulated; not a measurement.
{"formula": "C14H18CuIN4S2", "space_group": "C2/c", "property": "Bader charges", "method": {"name": "r²SCAN+rVV10, with Bader's analysis of the density", "program": "our DFT code", "known_error": "In our tests on over 100 crystals, our DFT code's and VASP's mean charges of an element differed by 0.01 e in the median, and by about 0.3 e at most, in perchlorates, where our DFT code's match a calculation with all the electrons."}, "notes": ["Sites are numbered by element in the order of the structure's list, and are given only where an element's atoms differ by 0.05 e or more.", "A Bader charge is not an oxidation state: in a salt it's usually smaller, and in an alloy it also counts how the atoms share the space.", "Our own script averages the atoms' charges, and gives any maximum of the density on a bond between two like atoms of a non-metal or metalloid to those atoms.", "The values leave out spin–orbit coupling.", "The remaining notes are on the crystal's structure and ground state.", "r²SCAN binds monovalent Cu in halides too weakly against divalent Cu and the metal, by 0.3 to 0.5 eV for each Cu atom in our tests against measurement. So it makes the real CuCl, CuBr and CuI unstable, and halides with less Cu too stable.", "r²SCAN+rVV10 puts Cu's and Ag's filled d levels too high, so such a compound's gap is typically 0.6 to 1.1 eV too narrow, and can close."], "structure": {"cell": {"a": 14.156, "b": 7.535, "c": 17.04, "beta": 113.64}, "sites": [["N", "8f", 0.1199, 0.2639, 0.3346], ["N", "8f", 0.173, 0.0471, 0.4462], ["H", "8f", 0.0051, 0.1284, 0.9309], ["H", "8f", 0.0792, 0.444, 0.9907], ["H", "8f", 0.1089, 0.035, 0.5659], ["H", "8f", 0.1338, 0.3525, 0.6127], ["H", "8f", 0.159, 0.4157, 0.9336], ["H", "8f", 0.1759, 0.278, 0.021], ["H", "8f", 0.1828, 0.3685, 0.2108], ["H", "8f", 0.1851, 0.121, 0.7187], ["H", "8f", 0.2217, 0.5268, 0.2924], ["Cu", "4e", 0, 0.3883, 0.25], ["C", "8f", 0.0266, 0.0153, 0.5478], ["C", "8f", 0.1048, 0.1556, 0.3917], ["C", "8f", 0.1572, 0.414, -0.003], ["C", "8f", 0.2095, 0.3499, 0.6112], ["C", "8f", 0.2155, 0.2642, 0.335], ["C", "8f", 0.2362, 0.391, 0.2771], ["C", "8f", 0.2334, 0.4593, 0.556], ["S", "8f", 0.0194, 0.1746, 0.1105], ["I", "4e", 0, 0.7246, 0.25]], "relaxed_in": "r²SCAN+rVV10", "starting_structure": "a measured one from the Crystallography Open Database"}, "values": {"mean_charges_e": {"N": -1.3, "H": 0.06, "Cu": 0.61, "C": 0.28, "S": 0.09, "I": -0.59}, "charges_of_unlike_sites_e": {"H1": 0.08, "H2": 0.03, "H3": 0.08, "H4": 0.07, "H5": 0.06, "H6": 0.06, "H7": 0.05, "H8": 0.06, "H9": 0.05, "C1": -0.09, "C2": 1.04, "C3": -0.03, "C4": -0.01, "C5": 0.52, "C6": -0.04, "C7": 0.56}, "mean_basin_volumes_Å3": {"N": 14.0, "H": 6.4, "Cu": 15.3, "C": 8.9, "S": 24.9, "I": 52.3}}, "ground_state": {"method": "r²SCAN+rVV10", "program": "our DFT code", "energy_above_hull_meV_per_atom": 175, "magnetic_order": "none"}, "notes_on_the_results": {"notes": ["The remaining notes are on the crystal's structure and ground state.", "Its volume ends 8% smaller and its cell's b ends 7% shorter than in the measured structure from which it began. The calculation leaves out thermal and zero-point expansion."]}, "run_times": {"this_property": ["Our DFT code, r²SCAN+rVV10 single point with Bader charges (80 atoms, 50 k-points): 46 s on 16 vCPUs (AMD EPYC)."]}}